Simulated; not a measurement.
{"formula": "ZnInAlTe3Se", "space_group": "P1", "property": "infrared spectrum", "method": {"name": "r²SCAN+rVV10, from the harmonic vibrations at Γ and the Born charges, with the response to a field in r²SCAN", "program": "dft", "known_error": "In our tests of r²SCAN on 200 measured infrared and Raman lines of 41 crystals, half of the frequencies were within 1.6% and nine in ten within 7%, soft ones worst, but no intensity was compared with a measurement."}, "notes": ["By symmetry, the optical modes are 18A, seen in both Raman and infrared spectra.", "Only a few kinds of bond are examined in naming a mode's motion, so it may also stretch others.", "The lines are at their harmonic, transverse frequencies. Stability away from Γ wasn't calculated. Intensities are areas, averaged over directions and for a mole of the formula as it's written. A relative one has the largest as 100. Only the main shares of the kinetic energy are given.", "The values leave out spin–orbit coupling.", "The remaining notes are on the crystal's structure and ground state.", "The gap in r²SCAN+rVV10 is typically 20 to 30% too narrow, by our tests.", "With spin–orbit coupling a gap in r²SCAN+rVV10 is usually too narrow, so it needn't be nearer the real one than the gap without."], "caution": "Some of these results are doubtful; see the notes after them.", "values": {"infrared_active_lines": 18, "strongest_line_cm-1": 305, "its_intensity_km_per_mol": 285, "total_intensity_km_per_mol": 1480, "highest_polar_longitudinal_frequency_cm-1": 350, "lines": [{"frequency_cm-1": 60, "symmetry": "A", "relative_intensity": 0, "raman_active": true, "kinetic_energy": "Te 49%, Zn 21%, In 19%"}, {"frequency_cm-1": 60, "symmetry": "A", "relative_intensity": 0, "raman_active": true, "kinetic_energy": "Te 49%, In 21%, Zn 19%"}, {"frequency_cm-1": 78, "symmetry": "A", "relative_intensity": 0, "raman_active": true, "kinetic_energy": "Te 74%"}, {"frequency_cm-1": 81, "symmetry": "A", "relative_intensity": 2, "raman_active": true, "kinetic_energy": "Te 52%, Zn 25%"}, {"frequency_cm-1": 84, "symmetry": "A", "relative_intensity": 4, "raman_active": true, "kinetic_energy": "Te 59%, In 19%"}, {"frequency_cm-1": 92, "symmetry": "A", "relative_intensity": 13, "raman_active": true, "kinetic_energy": "Te 48%, Se 23%, In 21%"}, {"frequency_cm-1": 112, "symmetry": "A", "relative_intensity": 1, "raman_active": true, "kinetic_energy": "Te 57%, Se 39%"}, {"frequency_cm-1": 142, "symmetry": "A", "relative_intensity": 2, "raman_active": true, "kinetic_energy": "Te 74%, Se 18%"}, {"frequency_cm-1": 155, "symmetry": "A", "relative_intensity": 1, "raman_active": true, "kinetic_energy": "Te 70%, Se 22%"}, {"frequency_cm-1": 164, "symmetry": "A", "relative_intensity": 43, "raman_active": true, "kinetic_energy": "Zn 60%, Te 27%"}, {"frequency_cm-1": 166, "symmetry": "A", "relative_intensity": 49, "raman_active": true, "kinetic_energy": "Zn 65%, Te 32%"}, {"frequency_cm-1": 168, "symmetry": "A", "relative_intensity": 27, "raman_active": true, "kinetic_energy": "Te 52%, In 43%"}, {"frequency_cm-1": 177, "symmetry": "A", "relative_intensity": 26, "raman_active": true, "kinetic_energy": "In 55%, Te 44%"}, {"frequency_cm-1": 187, "symmetry": "A", "relative_intensity": 17, "raman_active": true, "kinetic_energy": "Zn 51%, Se 33%", "motion": "stretches Zn–Se"}, {"frequency_cm-1": 195, "symmetry": "A", "relative_intensity": 40, "raman_active": true, "kinetic_energy": "Se 60%, In 35%"}, {"frequency_cm-1": 301, "symmetry": "A", "relative_intensity": 99, "raman_active": true, "kinetic_energy": "Al 88%"}, {"frequency_cm-1": 305, "symmetry": "A", "relative_intensity": 100, "raman_active": true, "kinetic_energy": "Al 88%"}, {"frequency_cm-1": 337, "symmetry": "A", "relative_intensity": 97, "raman_active": true, "kinetic_energy": "Al 84%", "motion": "stretches Al–Se"}]}, "structure": {"cell": {"a": 5.923, "b": 5.919, "c": 7.312, "alpha": 66.11, "beta": 66.42, "gamma": 89.5}, "sites": [["Zn", "1a", 0, 0, 0], ["In", "1a", 0.7546, 0.2362, 0.4863], ["Al", "1a", 0.5191, 0.4771, 0.0029], ["Te", "1a", 0.1608, 0.6351, 0.2533], ["Te", "1a", 0.3626, 0.401, 0.7401], ["Te", "1a", 0.9152, 0.8378, 0.7411], ["Se", "1a", 0.6182, 0.1055, 0.2369]], "relaxed_in": "r²SCAN+rVV10", "starting_structure": "a calculated one from the Open Quantum Materials Database"}, "ground_state": {"method": "r²SCAN+rVV10", "program": "dft", "energy_above_hull_meV_per_atom": 32, "magnetic_order": "none"}, "notes_on_the_results": {"notes": ["The second strongest line, at 301 cm⁻¹, is 99% as strong as the strongest, so a small error could make them change places.", "The Born charges, as means over directions and each element's atoms, are 2.07 for Zn, 2.76 for In, 2.42 for Al, −1.69 for Te and −2.18 for Se. A line's dipole needn't follow from the mean Born charges, since their principal values run from −2.30 to −0.86 for Te and from −2.75 to −1.35 for Se."]}, "run_times": {"this_property": ["r²SCAN+rVV10 finite-difference Γ-point phonons with their ground state (7 atoms, 96 k-points): 3.6 min on 16 vCPUs (Intel Xeon).", "r²SCAN DFPT permittivity and Born charges with their ground state (7 atoms, 96 k-points, 245-point k-mesh for the density and further k-points of its own for the field's response): 3.6 min on 16 vCPUs (Intel Xeon).", "Together these used 1.9 vCPU-hours."]}}